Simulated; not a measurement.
{"formula": "BaSr2ZnO4", "space_group": "Cmcm", "property": "phonon spectrum", "method": {"name": "harmonic phonons by finite displacements in r²SCAN", "program": "Our DFT code for the forces and phonopy 4.13 for the interpolation, with our own scripts for the force constants and sums", "known_error": "In our tests of r²SCAN, 11 of 136 crystals with a measured structure had an imaginary mode, and in 7 crystals whose lowest mode was at 20i to 73i cm⁻¹, VASP's lay within 9 cm⁻¹ of it."}, "notes": ["The force constants are from frozen waves at 6 distinct wavevectors, on a superlattice that is at least 7 Å across.", "The LO–TO splitting is from Born charges and ε∞ found by perturbation theory in our DFT code with r²SCAN.", "The optical frequencies at Γ are without the shift of the longitudinal modes.", "The zone's boundary is listed only where a wave doubles the cell.", "The dispersion's lines are in the reciprocal axes of the conventional cell, and run from Γ up to the wave that doubles the primitive cell. A point with * is interpolated, which is least sure for the lowest branches, and can make a real mode imaginary. At ζ = 0 the longitudinal modes have their shift for that direction. On a superlattice under 10 Å across, a low mode with * can be off by half or more, as one was in our test of HfVGe.", "A negative frequency is an imaginary one.", "Wavevectors q are in the reciprocal axes of the conventional cell. After ≡ comes the shortest equivalent one.", "The remaining notes are on the crystal's structure and ground state.", "The gap in r²SCAN is typically 20 to 30% too narrow, by our tests."], "caution": "Some of these results are doubtful; see the notes after them.", "values": {"has_imaginary_modes": true, "most_imaginary_frequency_cm-1": -69, "most_imaginary_at": "Γ", "highest_frequency_cm-1": 597, "optical_frequencies_at_gamma_cm-1": [-69, 59, 66, 75, 76, 78, 83, 85, 98, 115, 127, 133, 135, 144, 144, 163, 163, 177, 184, 204, 207, 210, 210, 211, 212, 215, 219, 228, 246, 293, 298, 304, 305, 320, 342, 342, 366, 371, 379, 406, 410, 501, 540, 559, 584], "highest_longitudinal_frequency_at_gamma_cm-1": 597, "frequencies_at_zone_boundary_cm-1": {"q = (1/2, 1/2, 0)": [-69, 54, 55, 79, 98, 114, 121, 121, 124, 126, 127, 132, 133, 136, 143, 155, 167, 167, 177, 179, 184, 191, 202, 210, 213, 221, 239, 243, 257, 265, 270, 271, 278, 278, 315, 330, 334, 337, 345, 346, 391, 402, 419, 431, 494, 505, 547, 550], "q = (1, 0, 0) ≡ (0, 1, 0)": [-60, 52, 56, 59, 64, 75, 89, 89, 92, 101, 102, 104, 111, 117, 129, 135, 137, 139, 165, 168, 170, 185, 193, 195, 207, 212, 214, 216, 218, 222, 226, 244, 292, 299, 299, 308, 319, 342, 342, 346, 400, 425, 429, 472, 508, 534, 558, 585], "q = (1/2, 1/2, 1/2)": [-46, -46, 75, 75, 111, 111, 120, 120, 126, 126, 128, 128, 132, 132, 151, 151, 164, 164, 183, 183, 192, 192, 195, 195, 219, 219, 245, 245, 259, 259, 271, 271, 277, 277, 324, 324, 333, 333, 347, 347, 396, 396, 426, 426, 499, 499, 549, 549], "q = (1, 0, 1/2) ≡ (0, 1, 1/2)": [-40, -40, 58, 58, 81, 81, 88, 88, 103, 103, 106, 106, 108, 108, 136, 136, 138, 138, 157, 157, 172, 172, 199, 199, 213, 213, 215, 215, 218, 218, 236, 236, 298, 298, 299, 299, 332, 332, 342, 342, 410, 410, 449, 449, 526, 526, 571, 571], "q = (0, 0, 1/2)": [25, 25, 38, 38, 59, 59, 68, 68, 76, 76, 101, 101, 113, 113, 140, 140, 147, 147, 156, 156, 184, 184, 201, 201, 208, 208, 214, 214, 217, 217, 267, 267, 296, 296, 304, 304, 342, 342, 370, 370, 374, 374, 417, 417, 545, 545, 577, 577]}, "dispersion_cm-1": {"(ζ, 0, 0)": {"ζ = 0": [-69, 0, 0, 0, 59, 66, 75, 78, 81, 83, 85, 98, 115, 127, 133, 135, 143, 144, 163, 163, 177, 184, 204, 210, 210, 211, 212, 215, 219, 228, 246, 287, 293, 298, 305, 319, 320, 342, 366, 371, 379, 406, 410, 484, 501, 540, 559, 584], "ζ = 1/2*": [-69, 55, 56, 78, 99, 114, 118, 121, 124, 125, 126, 128, 138, 139, 153, 158, 158, 169, 172, 177, 182, 194, 208, 209, 210, 223, 238, 243, 262, 263, 269, 272, 273, 279, 316, 330, 332, 339, 341, 357, 385, 392, 419, 440, 494, 505, 547, 550], "ζ = 1": [-60, 52, 56, 59, 64, 75, 89, 89, 92, 101, 102, 104, 111, 117, 129, 135, 137, 139, 165, 168, 170, 185, 193, 195, 207, 212, 214, 216, 218, 222, 226, 244, 292, 299, 299, 308, 319, 342, 342, 346, 400, 425, 429, 472, 508, 534, 558, 585]}, "(0, ζ, 0)": {"ζ = 0": [-69, 0, 0, 0, 59, 66, 76, 78, 83, 84, 85, 98, 115, 127, 133, 135, 143, 144, 163, 177, 184, 189, 204, 207, 210, 210, 212, 215, 219, 224, 228, 246, 298, 304, 305, 320, 342, 342, 359, 366, 379, 397, 406, 479, 501, 540, 559, 597], "ζ = 1/2*": [-62, 35, 37, 59, 69, 72, 75, 76, 87, 87, 95, 96, 109, 122, 129, 134, 142, 144, 164, 171, 186, 192, 197, 204, 210, 210, 210, 215, 216, 218, 231, 242, 295, 302, 302, 319, 326, 342, 342, 357, 389, 414, 422, 476, 504, 538, 558, 591], "ζ = 1": [-60, 52, 56, 59, 64, 75, 89, 89, 92, 101, 102, 104, 111, 117, 129, 135, 137, 139, 165, 168, 170, 185, 193, 195, 207, 212, 214, 216, 218, 222, 226, 244, 292, 299, 299, 308, 319, 342, 342, 346, 400, 425, 429, 472, 508, 534, 558, 585]}, "(0, 0, ζ)": {"ζ = 0": [-1, 0, 0, 0, 59, 66, 75, 76, 78, 83, 97, 98, 115, 127, 133, 135, 143, 144, 163, 164, 177, 184, 204, 207, 210, 210, 211, 212, 215, 219, 246, 284, 293, 298, 304, 305, 342, 342, 366, 370, 371, 379, 410, 424, 540, 559, 561, 584], "ζ = 1/4*": [16, 16, 20, 36, 53, 63, 67, 76, 77, 84, 98, 103, 108, 122, 136, 140, 143, 145, 160, 160, 180, 185, 202, 205, 207, 209, 213, 213, 215, 220, 253, 279, 294, 298, 304, 305, 342, 342, 368, 371, 371, 377, 412, 422, 542, 552, 569, 582], "ζ = 1/2": [25, 25, 38, 38, 59, 59, 68, 68, 76, 76, 101, 101, 113, 113, 140, 140, 147, 147, 156, 156, 184, 184, 201, 201, 208, 208, 214, 214, 217, 217, 267, 267, 296, 296, 304, 304, 342, 342, 370, 370, 374, 374, 417, 417, 545, 545, 577, 577]}}, "density_of_states": {"bin_width_cm-1": 40, "percent_of_modes": [1, 6, 13, 13, 13, 10, 9, 6, 8, 5, 4, 1, 3, 4, 2], "percent_imaginary": 2.7}, "mean_frequency_cm-1": null, "zero_point_energy_meV_per_atom": null, "vibrational_entropy_J_per_K_mol_atoms": null, "isochoric_heat_capacity_J_per_K_mol_atoms": null}, "structure": {"cell": {"a": 3.58, "b": 12.109, "c": 12.345}, "sites": [["Ba", "4c", 0, 0.1059, 0.25], ["Sr", "8f", 0, 0.369, 0.0459], ["Zn", "4c", 0, 0.8335, 0.25], ["O", "4a", 0, 0, 0], ["O", "4c", 0, 0.4218, 0.25], ["O", "8f", 0, 0.2658, 0.6264]], "relaxed_in": "r²SCAN", "starting_structure": "a calculated one from the Alexandria database"}, "ground_state": {"method": "r²SCAN", "program": "our DFT code", "energy_above_hull_meV_per_atom": 23, "magnetic_order": "none"}, "notes_on_the_results": {"notes": ["There are imaginary modes at 5 of the 6 wavevectors that were calculated. The lowest calculated mode is 69i cm⁻¹ at Γ. It has 49% of its kinetic energy on O, 36% on Ba and 12% on Sr, and moves the atoms mostly along c. O moves furthest. So the crystal would distort at 0 K, unless zero-point motion prevents it. Heat can make such a structure stable, which harmonic phonons can't show.", "The sums over the modes don't count as values, since they need every mode to be real. With every imaginary mode, which is 2.7% of all, taken as a real one of the same size, the sums over the zone give a mean frequency of 235 cm⁻¹, a zero-point energy of 43.7 meV per atom, and at 298 K an entropy of 28.3 and a heat capacity of 21.9 J/(K·mol of atoms). The lowest gap in the spectrum runs from 484 to 493 cm⁻¹."]}, "run_times": {"this_property": ["Our DFT code, r²SCAN single point, 19 runs (16 atoms, 64 k-points): 25 to 43 s each on 4 vCPUs (AMD EPYC), summing to 8.9 min.", "Our DFT code, r²SCAN single point, 52 runs (32 atoms, 32 k-points): 11 to 22 s each on 16 vCPUs, summing to 15 min.", "Our DFT code, r²SCAN DFPT permittivity and Born charges with their ground state (16 atoms, 48 k-points, further k-points of its own for the field's response): 17 s on 16 vCPUs (AMD EPYC).", "phonopy, phonon spectrum and thermal properties from given force constants (16 atoms): 4 s on 4 vCPUs (AMD EPYC).", "phonopy, phonon density of states from given force constants (16 atoms): 3 s on 4 vCPUs (AMD EPYC).", "phonopy, phonon dispersion from given force constants (16 atoms): 2 s on 4 vCPUs (AMD EPYC).", "Together these used 4.6 vCPU-hours."]}}